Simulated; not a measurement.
{"formula": "Ag2Mo2O7", "space_group": "P-1", "property": "point defect", "of": {"defect": "Mo vacancy", "site": ["Mo", "2i", 0.3293, 0.3247, 0.7472]}, "method": {"name": "r²SCAN supercell at one k-point, searched from several starting structures in PBEsol, corrected for its size, and set against HSE06's band edges", "program": "VASP 6.6.1, with our DFT code for the band edges and the permittivity, and pydefect 0.10.1 for the correction"}, "notes": ["The remaining notes are on the crystal's structure and ground state.", "r²SCAN puts Cu's and Ag's filled d levels too high, so such a compound's gap is typically 0.8 to 1.5 eV too narrow, and can close."], "caution": "Some of these results are doubtful; see the notes after them.", "values": {"host_band_gap_eV": 3.08, "stable_charges": null, "transition_levels": [{"charges": "0/-1", "above_valence_band_eV": null, "below_conduction_band_eV": null}, {"charges": "-1/-2", "above_valence_band_eV": 1.36, "below_conduction_band_eV": 1.73}, {"charges": "-2/-5", "above_valence_band_eV": 2.35, "below_conduction_band_eV": 0.73}, {"charges": "-5/-6", "above_valence_band_eV": 2.75, "below_conduction_band_eV": 0.33}], "formation_energy_with_fermi_level_at_valence_band_top_eV": {"0": null, "-1": 5.43, "-2": 6.79, "-3": 9.43, "-4": 12.09, "-5": 13.86, "-6": 16.61}, "formation_energy_with_fermi_level_in_mid_gap_eV": 3.71, "growth_for_these_energies": {"chemical_potentials_from_elements_at_0_K_eV": {"Mo": -5.88}, "in_equilibrium_with": ["elemental Ag", "solid Ag₄Mo₅O₁₇ (structure by analogy)"]}, "unpaired_electrons": {"0": 0, "-1": 1, "-2": 2, "-5": 1, "-6": 0}}, "structure": {"cell": {"a": 6.07, "b": 7.523, "c": 7.672, "alpha": 111.51, "beta": 92.5, "gamma": 113.14}, "sites": [["Ag", "2i", 0.2061, 0.2135, 0.2255], ["Ag", "2i", 0.2266, 0.7286, 0.5428], ["Mo", "2i", 0.2408, 0.7295, 0.0433], ["Mo", "2i", 0.3293, 0.3247, 0.7472], ["O", "2i", 0.075, 0.3789, 0.8928], ["O", "2i", 0.1388, 0.7502, 0.8383], ["O", "2i", 0.1669, 0.0537, 0.6667], ["O", "2i", 0.2501, 0.3902, 0.5647], ["O", "2i", 0.3571, 0.6409, 0.2682], ["O", "2i", 0.374, 0.9904, 0.2174], ["O", "2i", 0.4955, 0.3347, 0.0329]], "relaxed_in": "r²SCAN", "starting_structure": "a measured one from the Crystallography Open Database"}, "ground_state": {"method": "r²SCAN", "program": "our DFT code", "energy_above_hull_meV_per_atom": 0, "magnetic_order": "none"}, "notes_on_the_results": {"notes": ["Charges from +2 to −6 were calculated, in a supercell of 88 atoms whose images lie 10.0 Å apart. There, at one mean-value k-point, away from Γ, VASP relaxed 87 defect structures with PBEsol, and then, with r²SCAN, the best at each charge that the defect held. A relaxation stops, often at its first step in the second functional, once it is predicted to gain under 4 meV more in the first or 8 meV in the second, and that gain is counted. One that runs out of steps may have up to 50 meV left. The size correction (after Kumagai and Oba) uses a static permittivity of 10 to 24 by axis. Of two sites it is on the one that is lowest in PBEsol at a charge of −6. Its other charges were started only there, and on another site its levels may differ.", "Aligned by the mean electrostatic potential, HSE06's valence-band top lies 0.75 eV below r²SCAN's, and its conduction-band bottom 0.34 eV above r²SCAN's, whose gap is 2.00 eV with the supercell's settings. Unless it is said below, a deep level stays put while those edges move, so its depth changes by that edge's shift.", "The level (−2/−5) takes more than one electron at once (negative U), and there the charge −3 lies 0.28 eV higher and −4 lies 0.59 eV higher. It isn't clear whether one of its orbitals shifts with a band edge from r²SCAN to HSE06, which leaves its donor level (between 2.73 and 3.08 eV below the conduction-band bottom) unsettled.", "At a charge of −6, one Ag atom nearby moves 2.5 Å towards the site, and then has 3 O at 2.10 to 2.44 Å, while one other Ag atom moves 1.5 Å towards the site. At a charge of −5, with one unpaired electron and 63% of the atoms' spin on one O and one Ag, one Ag atom nearby moves 2.4 Å towards the site, and then has 3 O at 2.11 to 2.46 Å, while one other Ag atom moves 1.3 Å towards the site. At a charge of −2, with two unpaired electrons and 91% of the atoms' spin on two O, one O atom nearby moves 1.3 Å, and then has 1 O at 1.23 Å. At a charge of −1, with one unpaired electron and 71% of the atoms' spin on two O, one O atom nearby moves 1.6 Å, into the empty site, and then has 2 O at 1.32 to 1.42 Å. At a charge of 0, one O atom nearby moves 1.7 Å, into the empty site, and then has 2 O at 1.31 to 1.38 Å.", "At a charge of +2 it or the atoms near it can rearrange, but the best such structure that was found seems to miss being stable by 0.13 eV (which isn't settled) where it comes nearest: one O atom nearby moves 1.5 Å, and then has 1 O at 1.29 Å, while one other O atom moves 1.2 Å, and 4 atoms have between them formed 2 O–O bonds of 1.29 to 1.35 Å.", "By these energies the crystal can't form from O₂ at 1000 K and 1 bar (−1.10 eV for O), so the growth that needs the least of that gas is taken, whether or not it is the best.", "At a charge of −1 the defect can capture an electron from the conduction-band bottom, which frees 1.73 eV. Its luminescence isn't settled, since with the atoms held the charge of −2 didn't stay on the defect, so these numbers are only for information. The atoms then move, by 8.5 amu^½ Å in mass-weighted distance, and give 1.78 eV to phonons, which is more than that, so it gives off no light. Of that relaxation, 0.07 eV is the correction for the cell's size, mostly for the ions' polarisation beyond it. The motion and its forces are only those within the cell. By the forces that set off that motion, the phonons' mean energy is 10 meV, and so the Huang–Rhys factor is 174. The two states' parabolas cross 0.00 eV up, which is the classical barrier to capture without light. Any error in HSE06's gap passes into these energies.", "At a charge of −4 or above, the vacancy's holes can bond the anions around it in many ways. So further starting structures brought those anions together, or moved one towards the empty site. The most promising new structures, if any, were also relaxed in r²SCAN, and count where it finds them clearly lower. A still lower one isn't ruled out. At a charge of −6 the correction for the cell's size is 4.3 eV. It takes the charge as a point, and hasn't been tested here at so high a charge, so what rests on that state is less sure than usual.", "This method gives each carrier all of its band edge's move from r²SCAN to HSE06, or none of it, though a carrier may really take a part. Carriers that several atoms near the defect share are given none, which may leave the calculated state too low at a charge of +2, +1 and 0. Carriers in a wide orbital are given all of it, which raises the calculated state by 0.7 eV at a charge of +1, and may be too much. So the energy at a charge of +2, +1 or 0 turns on that, and isn't settled. That leaves the list of stable charges and the level (0/−1) unsettled.", "These numbers aren't settled, and are only for information. The charges that came out stable are 0, −1, −2, −5 and −6. With the Fermi level at the valence-band top, the formation energy came out at 4.66 eV at a charge of +2, 4.92 eV at +1 and 4.53 eV at 0. Counted from the valence-band top, the runs put the level (0/−1) at 0.91 eV.", "With the Fermi level less than 0.32 eV below the conduction-band bottom its energy is below zero, so it would form until it had pushed the Fermi level back.", "The size correction reaches 4.3 eV, so the energy at a charge of −3, −4, −5 and −6 is less sure. The level (−5/−6) lies inside r²SCAN's own conduction band, and would leave the gap if it moved with that edge to HSE06's. By this method, the last electron at a charge of −6 is bound hardly more deeply, if at all, than one that traps itself in the perfect crystal, which gains 0.28 eV with its self-interaction avoided. So it may belong or pass to the host, and that charge may not be stable. Each charge's spin was chosen at a k-point that splits degenerate levels, and in PBEsol unless another came close there, so a higher one may be the true one. Only the nearest neighbours are listed, so longer bonds may be left out. In such a compound of Mo, HSE06's gap may be too wide as well as too narrow, and the levels' depths err with it. The edges' error also passes into the formation energies of charged states, and of those with a shallow or localised carrier.", "Another form of this crystal is 2 meV per atom lower, so this one may be unstable to a distortion that this supercell can't hold."], "on_the_method": {"known_error": "This sort of defect wasn't checked systematically, but donors' levels deeper than 0.1 eV were 0.4 eV from measured ones on average, and anion vacancies' 0.6 eV; formation energies were 0.5 eV off for Schottky and Frenkel pairs, nearly all in halides, and a like calculation of neutral oxygen vacancies was 0.8 eV off."}}, "run_times": {"this_property": ["Our DFT code, r²SCAN single point (22 atoms, 36 k-points): 15 s on 4 vCPUs (AMD EPYC).", "Our DFT code, HSE06 single point with band energies (22 atoms, 36 k-points, bands at 2 k-points): 2.8 min on 16 vCPUs (AMD EPYC).", "Our DFT code, r²SCAN single point with band energies (22 atoms, 64 k-points, bands at 4 k-points): 10 s on 16 vCPUs (AMD EPYC).", "Our DFT code, r²SCAN DFPT Γ-point phonons, permittivity and Born charges with their ground state (22 atoms, 64 k-points, further k-points of its own for the field's response): 92 s on 16 vCPUs (AMD EPYC).", "pydefect, finite-size charge corrections, 98 runs: 2 to 6 s each on 4 vCPUs, summing to 4.1 min.", "Its runs, timed or not, include those on the perfect crystal, and any on an element, but not those behind its hull of competing phases."]}}